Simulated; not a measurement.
{"formula": "DyOsB2", "space_group": "Pnma", "property": "optical response and colour of a metal", "method": {"name": "r²SCAN", "program": "our DFT code", "known_error": "In our tests on 21 metals, its reflectance near 633 nm missed the measured one by 4 percentage points in the median, but by 19 to 28 in copper, TiN and AuAl₂, and in an earlier test by 38 in VN."}, "notes": ["The spectrum is that of independent particles, without local fields or spin–orbit coupling. The free electrons' damping isn't calculated, but taken as 0.1 eV. The transitions between bands are smeared by 0.1 eV, and their lifetimes, which would smooth peaks and dips, are left out.", "A reflectance is a flat surface's at normal incidence, and the colour is that of its mirror reflection in daylight. They and ε are means over polarisations. The film is free-standing and has that mean ε, and the sunlight is AM1.5G. The sphere is far smaller than the wavelength, and a value for a range is a mean over photon energy.", "The 4f electrons of Dy are held in the core, so every transition from or to them is missing.", "The lowest plasmon is taken as the first energy at which ε₁ rises through zero with an ε₂ under 2, or under 5 if that zero is sharp. The strongest peak of energy loss can lie far higher. Over 8 eV ε₁ often grazes zero, so the plasmon can be many eV wide, and another zero could have counted. Its energy hasn't been tested against measurement.", "The remaining notes are on the crystal's structure and ground state.", "Dy is calculated as trivalent, with its 4f electrons held in the core, so their moment and levels are left out. Its PAW file is pslibrary's, regenerated with an added f projector that was set by agreement with VASP.", "The ground state's values with spin–orbit coupling are our DFT code's without it, plus the changes that VASP finds in r²SCAN, since our DFT code can't add it with our PAW files that hold 4f electrons in the core."], "structure": {"cell": {"a": 5.871, "b": 5.299, "c": 6.364}, "sites": [["Dy", "4c", 0.0092, 0.25, 0.1647], ["Os", "4c", 0.1771, 0.25, 0.6806], ["B", "8d", 0.137, 0.5822, 0.4598]], "relaxed_in": "r²SCAN", "starting_structure": "a calculated one from the Materials Project"}, "values": {"unscreened_plasma_energy_of_free_electrons_eV": 2.0, "least_unscreened_plasma_energy_over_polarisations_eV": 1.74, "polarisation_of_plasmon_and_onset": "along a", "lowest_plasmon_eV": 19.97, "interband_onset_eV": null, "reflectance_percent": {"450 nm": 45, "550 nm": 48, "633 nm": 48, "650 nm": 48}, "permittivity_at_633_nm": {"ε1": 9.0, "ε2": 19}, "interband_ε2": {"0.5 eV": 61, "0.75 eV": 26, "1 eV": 17, "1.25 eV": 16, "1.5 eV": 21, "2 eV": 19, "3 eV": 12, "5 eV": 10}, "colour_CIELAB": {"L*": 75, "a*": -2, "b*": 3, "C*": 3}, "sunlight_absorbed_by_an_opaque_piece_percent": 51, "daylight_through_a_10_nm_film_percent": 24, "width_of_hyperbolic_range_eV": 0.0, "absorption_of_a_small_sphere_in_water_um2_per_um3": {"400 to 700 nm": 12, "700 to 1350 nm": 4.6}, "mean_interband_ε2_from_800_to_2500_nm": 24}, "ground_state": {"method": "r²SCAN", "program": "our DFT code", "energy_above_hull_meV_per_atom": 0, "magnetic_order_without_4f_moments": "none"}, "notes_on_the_results": {"notes": ["The free electrons' plasma energy is 2.00 eV (2.2 along a, 2.0 along b and 1.7 along c). The plasmon is given for light polarised along a, where the crystal conducts best. That polarisation's ε₁ first rises through zero at 0.32 eV, but with an ε₂ of 56 that is too damped to count as a plasmon. The lowest zero that is sharp, or has little loss, is the plasmon at 19.97 eV.", "Up to 8 eV, the mean ε₂ of the transitions between bands has a local peak of 21 at 1.6 eV. For light polarised along a, the ε₂ of the transitions between bands is already over 1 at 0.3 eV, the lowest energy that is looked at, so no onset is given. A clear window, in which it stays under 1 just above the plasmon, is looked for only where the plasmon lies under 5 eV.", "At 633 nm, depending on the polarisation, it reflects 47% along a, 52% along b and 46% along c, a contrast of 6 points.", "The absorption of a small sphere of it in water has no strong, clear peak between 0.5 and 5 eV, but rises to 39 μm² per μm³ by 5 eV. The sphere's plasmon needs ε₁ near −3.5 and a small ε₂.", "From 5.61 eV to 6.81 eV, ε₁ is negative for one polarisation and positive for another, and that is the widest of several such stretches. But to count as hyperbolic it has to be larger in size than ε₂ in both, and no such range is 0.05 eV wide. Within that stretch it comes nearest at 6.56 eV, where ε is −1.1 + 8.1i along a, 2.3 + 9.1i along b and 1.1 + 8.8i along c."]}, "run_times": {"this_property": ["Our DFT code, r²SCAN single point with independent-particle optics (16 atoms, 300 k-points, 104 empty bands): 40 min on 4 vCPUs (AMD EPYC)."]}}